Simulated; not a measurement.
{"formula": "SnO2", "space_group": "P4_2/mnm", "property": "point defect", "of": {"defect": "interstitial Sn"}, "method": {"name": "HSE06 supercell at one k-point, with the atoms relaxed from where r²SCAN left them after a search in PBEsol, and corrected for its size, with r²SCAN's changes of energy in a larger supercell of 144 atoms", "program": "VASP 6.6.1, with our DFT code for the band gap and the permittivities, and pydefect 0.10.1 for the correction", "known_error": "This sort of defect wasn't checked systematically, but donors' levels deeper than 0.1 eV were 0.3 eV from measured ones on average, and anion vacancies' 0.5 eV; those tests had no larger supercell and no relaxation in the hybrid."}, "notes": ["Charges from +4 to 0 were calculated, in a supercell of 72 atoms whose images lie 9.5 Å apart. There, at one mean-value k-point, away from Γ, VASP relaxed 22 defect structures with PBEsol, and then, with r²SCAN, the best at each charge that the defect held. A relaxation stops, often at its first step in the second functional, once it is predicted to gain under 4 meV more in the first or 8 meV in the second, and that gain is counted. One that runs out of steps may have up to 50 meV left. The size correction (after Kumagai and Oba) uses a static permittivity of 9.6 to 11.9 by axis.", "Each charge's spin was chosen in PBEsol, at a k-point that splits degenerate levels, so a higher one may be the true one. Only the nearest neighbours are listed, so longer bonds may be left out.", "The remaining notes are on the crystal's structure and ground state.", "The gap of an oxide of Zn, Cd, In or tetravalent Sn in r²SCAN is often half the real one."], "caution": "Some of these results are doubtful; see the notes after them.", "structure": {"cell": {"a": 4.76, "c": 3.201}, "sites": [["Sn", "2a", 0, 0, 0], ["O", "4f", 0.3059, 0.3059, 0]], "relaxed_in": "r²SCAN", "starting_structure": "a measured one from the Crystallography Open Database"}, "values": {"host_band_gap_eV": 2.84, "stable_charges": [4, 3, 2, 1, 0], "further_charges_may_be_stable": true, "transition_levels": [{"charges": "+4/+3", "above_valence_band_eV": null, "below_conduction_band_eV": null}, {"charges": "+3/+2", "above_valence_band_eV": null, "below_conduction_band_eV": null}, {"charges": "+2/+1", "above_valence_band_eV": null, "below_conduction_band_eV": null}, {"charges": "+1/0", "above_valence_band_eV": 2.81, "below_conduction_band_eV": 0.03, "kind": "shallow donor"}]}, "ground_state": {"method": "r²SCAN", "program": "our DFT code", "energy_above_hull_meV_per_atom": 0, "magnetic_order": "none"}, "notes_on_the_results": {"notes": ["VASP then relaxed the perfect cell and four of the defect's structures in HSE06, on the same lattice. The perfect cell's atoms hardly moved. The valence-band top is the perfect cell's highest level, moved by r²SCAN's step from its k-point to the true top, and the gap of 2.8 eV is HSE06's by our DFT code. These values leave out spin–orbit coupling, which hardly changes the ground state's gap.", "A carrier is widely spread in the hybrid. In so small a cell its exchange with itself and the size correction then make its level too deep, so that isn't settled.", "With r²SCAN, VASP also relaxed the states that are stable or nearly so in a larger supercell, of 144 atoms whose images lie 13.5 Å apart, and corrected them likewise. That changed their energies by −0.07 eV at +4, −0.07 eV at +3 and −0.10 eV at +2. HSE06 wasn't run in that cell, and its energies at those charges are given the same changes.", "As the Fermi level rises through the gap, the defect's charge goes from +4 to +3, then +2, then +1, then 0. (+4/+3) isn't settled, and came out 2.40 eV above the valence-band top and 0.44 eV below the conduction-band bottom. (+3/+2) isn't settled, and came out 2.61 eV above the valence-band top and 0.23 eV below the conduction-band bottom. (+2/+1) is shallow: no deeper state of its electron was found, and a hydrogen-like model with a calculated band mass of 0.22 free-electron masses binds it by roughly 0.099 eV. (+1/0) is shallow: no deeper state of its electron was found, and a hydrogen-like model with a calculated band mass of 0.22 free-electron masses binds it by roughly 0.025 eV. No negative state was found to be stable in the gap.", "Counting from the valence-band top, the study from r²SCAN's energies, in the same gap, has (+4/+3) at 2.47 eV; (+3/+2) at 2.70 eV; (+2/+1) shallow, about 0.099 eV from the conduction-band bottom by a hydrogen-like model; (+1/0) shallow, about 0.025 eV from the conduction-band bottom by a hydrogen-like model.", "At a charge of +2, it has 6 O at 1.97 to 2.11 Å. At a charge of +3, with one unpaired electron, it has 6 O at 1.96 to 2.10 Å. At a charge of +4, it has 6 O at 1.96 to 2.09 Å.", "In HSE06 some of the charge is in a band at a charge of +1, so that state is left out.", "The defect's own relaxation in HSE06 gained 0.03 eV at +4, 0.03 eV at +3 and 0.02 eV at +2. At a charge of +3 and +2 a carrier has a wide orbital, which in so small a cell gains up to 0.15 eV too much by exchange with itself, so it may be bound that much less.", "The following capture's numbers are only for information, and aren't settled, since its level isn't. At a charge of +3 the defect can capture a hole from the valence-band top, which frees 2.40 eV. The atoms then move, by 0.3 amu^½ Å in mass-weighted distance, and give 0.29 eV to phonons, so the emission peaks at 2.11 eV. Of that relaxation, 0.27 eV is the correction for the cell's size, mostly for the ions' polarisation beyond it. The motion and its forces are only those within the cell. They relax too little within the cell for the phonons' energy to be told from noise, but by a classical estimate the band is 0.29 eV wide at half its height at 300 K. As it came, that energy is 69 meV, for a Huang–Rhys factor of 4.2, which is only for information. The two states' parabolas cross 3.8 eV up, which is the classical barrier to capture without light. Any error in HSE06's gap passes into these energies.", "No run was made at a negative charge, since the search stops where PBEsol shows no level of the defect's own for more electrons, so such a state isn't ruled out.", "These further numbers aren't settled. A state at a charge of +1 isn't counted, since some of the charge is in a band. If it is counted, then by HSE06's own states, at +4, +3, +2 and +1, (+2/+1) lies 0.19 eV inside the conduction band. The energy of so spread an electron depends on the cell. At its one k-point, the perfect crystal's lowest empty level lies 1.02 eV above the conduction-band bottom, and the electron gains up to 0.15 eV by exchange with itself.", "A shallow level's depth isn't the hybrid's own, since the model takes its mass and permittivity from the study in r²SCAN. HSE06 often makes so wide a gap too narrow, by a few tenths of an eV or, in the widest, by over 2 eV, so levels may lie further from one edge or both than is given, and one just inside the true gap may be missed."]}, "run_times": {"this_property": ["Our DFT code, r²SCAN single point (6 atoms, 175 k-points): 2 s on 4 vCPUs (AMD EPYC).", "Our DFT code, HSE06 single point (6 atoms, 175 k-points): 9 s on 16 vCPUs (AMD EPYC).", "Our DFT code, r²SCAN single point with band energies (6 atoms, 250 k-points, bands at 4 k-points): 5 s on 4 vCPUs (AMD EPYC).", "Our DFT code, r²SCAN DFPT Γ-point phonons, permittivity and Born charges with their ground state (6 atoms, 192 k-points, further k-points of its own for the field's response): 4 s on one H100 GPU.", "pydefect, finite-size charge corrections, 29 runs: 2 to 4 s each on 4 vCPUs, summing to 68 s.", "Its runs, timed or not, include those on the perfect crystal, and the semilocal search for the defect's structures."]}}